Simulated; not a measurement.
{"formula": "Nd2Zr2O7", "space_group": "Fd-3m", "property": "the optical frequencies, with the atoms that move in each", "method": {"name": "lattice dynamics at Γ, starting from the crystal as relaxed in PBE0", "program": "our DFT code", "run_in": "PBE0", "as_run": ["Our DFT code calculated the vibrations at Γ by perturbation theory in PBE0, for the relaxed crystal. The force constants come from a coarser k-mesh than usual, and are corrected by the change that r²SCAN shows between the two."], "in_general": "The harmonic frequencies at the zone centre of the primitive cell are calculated in the ground state's own method and magnetic order, for a metal or an insulator. They leave out the longitudinal shift, anharmonicity and the rest of the zone, so they can't show that a crystal is stable. Against 15 or more crystals' measurements, r²SCAN's and HSE06's highest frequency was typically 2 or 3% off, more if soft. Our DFT code gives the force constants, or VASP the forces on displaced atoms, from which our own scripts take them. The scripts impose the crystal's symmetry and the acoustic sum rule, and find the modes.", "caveats": ["Our PAW files hold the 4f electrons of Nd in the core, as those of a trivalent ion, so its 4f moments and levels are left out unless a method treats that shell by name."]}, "notes": ["Our DFT code calculated the vibrations at Γ by perturbation theory in PBE0, for the relaxed crystal. The force constants come from a coarser k-mesh than usual, and are corrected by the change that r²SCAN shows between the two."], "structure": {"origin_choice": 2, "cell": {"a": 10.686}, "sites": [["Nd", "16c", 0, 0, 0], ["Zr", "16d", 0.5, 0.5, 0.5], ["O", "8a", 0.125, 0.125, 0.125], ["O", "48f", 0.4162, 0.125, 0.125]], "relaxed_in": "PBE0", "starting_structure": "a measured one from the Crystallography Open Database"}, "values": {"lowest_optical_vibration_at_Γ_in_cm⁻¹": 39, "highest_vibration_at_Γ_without_the_longitudinal_shift_in_cm⁻¹": 763}, "notes_on_the_results": {"notes": ["Optical vibrations at Γ in cm⁻¹, each with the element that has the largest share of its kinetic energy: 39 (×3, 99% Nd), 83 (×2, 93% Nd), 92 (×3, 47% Nd), 125 (×3, 77% Nd), 133 (×2, 66% O), 135 (×3, 95% Zr), 195 (×3, 50% Zr), 222 (×3, 93% O), 239 (73% Nd), 249 (×3, 100% O), 288 (×3, 96% O), 298 (83% Zr), 306 (×3, 100% O), 324 (×2, 100% O), 330 (×3, 51% Zr), 371 (83% O), 388 (×3, 91% O), 391 (×2, 60% Zr), 414 (×3, 100% O), 498 (100% O), 503 (×3, 90% O), 538 (×3, 100% O), 561 (×3, 100% O), 567 (×3, 99% O), 763 (×3, 100% O). In a polar crystal these are the transverse frequencies.", "Each element's frequency in cm⁻¹, if one of its atoms moved in every primitive cell, all in step, with the other atoms held, as a root mean square over sites and directions: Nd 139, Zr 240 and O 432. The root mean square of all the frequencies at Γ, with the three acoustic ones as zero, is 365 cm⁻¹."]}, "run_times": {"this_calculation": ["Our DFT code, PBE0 DFPT Γ-point phonons with their ground state (22 atoms, 16 k-points): 14 min on 16 vCPUs (Intel Xeon).", "Our DFT code, r²SCAN DFPT Γ-point phonons with their ground state, 2 runs (22 atoms): 90 s (16 k-points) and 3.5 min (3×3×3 k-mesh) on 16 vCPUs (Intel Xeon).", "Together these used 5.0 vCPU-hours."]}}